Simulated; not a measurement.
{"formula": "C6H8Cl2N2O2Zn", "space_group": "Pc", "property": "Seebeck coefficient against doping and temperature", "of": {"carriers": "electrons"}, "method": {"name": "Boltzmann equation at a constant relaxation time, on r²SCAN's bands with spin–orbit coupling and without rVV10", "program": "The DFT code and BoltzTraP2 26.3.1", "known_error": "In our only tests with gaps over 1 eV in r²SCAN, on three oxides and TiCoSb, whose gaps reach 2.2 eV, it fell short of all 14 measured coefficients, typically by a third. Our checks add no k-points between the lines that a note describes, so a value can occasionally be off by several times what they show, above all where many bands cross near an edge, as in a supercell."}, "notes": ["Each mass is that of one parabolic band with as many electrons and the same conductivity or Seebeck coefficient.", "The values without an axis are for grains of all orientations side by side. In so low a symmetry the axes are the conductivity's principal ones, which are found anew at each doping and temperature.", "While one sign of carrier conducts, the coefficient depends on how the relaxation time changes with energy, and not on its length. The second set of values has scattering in proportion to the density of states, which in doped crystals missed measurements by more, nearly always falling short, and sometimes had the wrong sign.", "The highest power factor is sought among the dopings of 10¹⁷ to 10²¹ per cm³ that give the coefficient the carriers' own sign, and leave the Fermi level within 0.5 eV of the gap.", "Doping only moves the Fermi level in the static crystal's bands, which is crude at 10²¹ per cm³. Phonon drag and polarons are left out, and whether the crystal can be so doped or so heated isn't calculated.", "The remaining notes are on the crystal's structure and ground state.", "The gap in r²SCAN+rVV10 is typically 20 to 30% too narrow, by our tests."], "caution": "Some of these results are doubtful; see the notes after them.", "structure": {"cell": {"a": 4.815, "b": 10.34, "c": 9.874, "beta": 102.95}, "sites": [["N", "2a", 0, 0.2068, 0], ["N", "2a", 0.1924, 0.2624, 0.8311], ["H", "2a", 0.1302, 0.0075, 1.0164], ["H", "2a", 0.1844, 0.2917, 0.6216], ["H", "2a", 0.1778, 0.4347, 0.7218], ["H", "2a", 0.375, 0.0794, 0.7973], ["H", "2a", 0.4985, 0.3455, 0.7381], ["H", "2a", 0.7279, 0.3019, 0.1034], ["H", "2a", 0.7382, 0.1319, 0.1221], ["H", "2a", 0.9632, 0.4026, 0.925], ["Zn", "2a", 0.6305, 0.2623, 0.4254], ["C", "2a", 0.0408, 0.3053, 0.9188], ["C", "2a", 0.0863, 0.231, 0.255], ["C", "2a", 0.1339, 0.0986, 0.9641], ["C", "2a", 0.2541, 0.1336, 0.8575], ["C", "2a", 0.2682, 0.3386, 0.7208], ["C", "2a", 0.8682, 0.2177, 0.118], ["O", "2a", 0.3463, 0.2253, 0.2516], ["O", "2a", 0.9984, 0.2466, 0.3641], ["Cl", "2a", 0.5908, 0.4657, 0.4918], ["Cl", "2a", 0.6743, 0.1135, 0.591]], "relaxed_in": "r²SCAN+rVV10", "starting_structure": "a measured one from the Crystallography Open Database"}, "values": {"net_doping_per_cm3": [1e+18, 1e+19, 1e+20, 1e+21], "seebeck_coefficient_microvolt_per_K": {"300 K": [-722, -523, -325, -127], "600 K": [-760, -561, -362, -158], "900 K": [-782, -584, -385, -182]}, "seebeck_coefficient_with_scattering_by_density_of_states_microvolt_per_K": {"300 K": [-689, -491, -293, -97], "600 K": [-752, -554, -355, -157], "900 K": [-797, -599, -400, -206]}, "seebeck_coefficient_by_axis_microvolt_per_K": {"best conducting": {"300 K": [-690, -492, -292, -142], "600 K": [-769, -571, -372, -168], "900 K": [-796, -597, -399, -199]}, "second": {"300 K": [-738, -539, -341, -87], "600 K": [-732, -533, -334, -128], "900 K": [-792, -593, -394, -188]}, "third": {"300 K": [-756, -558, -359, -156], "600 K": [-779, -581, -382, -176], "900 K": [-752, -554, -355, -149]}}, "conductivity_over_relaxation_time_1e18_per_ohm_m_s": {"300 K": [0.0023, 0.023, 0.22, 1.8], "600 K": [0.0012, 0.012, 0.12, 1.0], "900 K": [0.00081, 0.0081, 0.08, 0.7]}, "conductivity_over_relaxation_time_by_axis_1e18_per_ohm_m_s": {"best conducting": {"300 K": [0.0029, 0.029, 0.28, 2.1], "600 K": [0.0014, 0.014, 0.14, 1.2], "900 K": [0.001, 0.01, 0.099, 0.89]}, "second": {"300 K": [0.0024, 0.024, 0.24, 1.9], "600 K": [0.0012, 0.012, 0.11, 0.9], "900 K": [0.00073, 0.0073, 0.072, 0.65]}, "third": {"300 K": [0.0016, 0.016, 0.15, 1.4], "600 K": [0.001, 0.01, 0.099, 0.89], "900 K": [0.0007, 0.007, 0.069, 0.57]}}, "fermi_level_above_the_conduction_band_bottom_eV": {"300 K": [-0.17, -0.11, -0.05, 0.02], "600 K": [-0.4, -0.28, -0.16, -0.03], "900 K": [-0.62, -0.45, -0.27, -0.08]}, "conductivity_mass_in_electron_masses": {"300 K": [12, 12, 13, 16], "600 K": [24, 24, 24, 28], "900 K": [35, 35, 35, 40]}, "seebeck_mass_in_electron_masses": {"300 K": [5.9, 5.9, 5.8, 4.8], "600 K": [3.9, 3.9, 3.9, 3.3], "900 K": [3.1, 3.1, 3.1, 2.7]}, "highest_power_factor_over_relaxation_time_1e10_W_per_m_K2_s": {"300 K": 3.5, "600 K": 2.7, "900 K": 2.4}, "doping_at_that_power_factor_per_cm3": {"300 K": 5e+20, "600 K": 6e+20, "900 K": 8e+20}, "seebeck_coefficient_at_that_power_factor_microvolt_per_K": {"300 K": -193, "600 K": -200, "900 K": -203}, "gap_of_these_bands_eV": 4.87}, "ground_state": {"method": "r²SCAN+rVV10", "program": "dft", "energy_above_hull_meV_per_atom": 198, "magnetic_order": "none"}, "notes_on_the_results": {"notes": ["The electrons are so heavy that they may hop rather than move in bands, which the calculation assumes.", "The bands have a gap of 4.87 eV, against a gap of 4.87 eV without spin–orbit coupling.", "Within 0.3 eV of their bottom, the conduction bands have minima at the zone-boundary point k = (0.5, 0, 0) (one valley) and at the zone-boundary point k = (0.5, 0, −0.5) (one valley, 0.03 eV higher). Here k is in the reciprocal axes of the conventional cell. Valleys with a barrier of under 15 meV between them count as one. Where two bands cross, the interpolation can make the crossing look like a valley.", "The sums count the calculated bands' states within 1.2 eV of the band edges, with BoltzTraP2's limit on the Fermi function's argument (fd._FD_XMAX) set to 60. For the second set, our script finds the mean squared velocity at each energy in bins of 0.005 meV, on up to eight randomly shifted k-meshes.", "BoltzTraP2 interpolated the bands from 238 k-points that symmetry leaves distinct, and misses further points near the edges by about 1 meV. The crystal's lattice planes lie up to 10.3 Å apart, so each k-point near a band edge was put on a line of 12 across the zone, at right angles to those planes. As a check, the sums were repeated with lines of half as many, and with a Fourier series that is smoother from one line to the next, each time with other random shifts. That changes the given tables of Seebeck coefficients and conductivities by 2% or less, with a coefficient's size taken as at least 86 μV/K and at most 500.", "The remaining notes are on the crystal's structure and ground state.", "Its volume ends 5% smaller than in the measured structure from which it began. The calculation leaves out thermal and zero-point expansion."]}, "run_times": {"this_property": ["r²SCAN single point (42 atoms, 24 k-points): 25 s on 4 vCPUs (AMD EPYC).", "r²SCAN single point (42 atoms, 84 k-points): 22 s on 16 vCPUs (AMD EPYC).", "r²SCAN single point with band energies, 3 runs (42 atoms, 24 k-points): from 11 s (bands at 11 k-points) to 36 s (bands at 73 k-points) on 16 vCPUs (AMD EPYC), summing to 64 s.", "r²SCAN+SOC single point with band energies, 2 runs (42 atoms, 24 k-points): 76 s (bands at 30 k-points) and 2.1 min (bands at 63 k-points) on 16 vCPUs (Intel Xeon).", "r²SCAN+SOC single point with band energies (42 atoms, 24 k-points, bands at 179 k-points): 2.6 min on 16 vCPUs (Intel Xeon).", "BoltzTraP2, band interpolation and Boltzmann transport, 3 runs (42 atoms, 42 bands): from 22 s (124 irreducible k-points) to 29 s (238 irreducible k-points) on 4 vCPUs (AMD EPYC), summing to 73 s.", "BoltzTraP2, band interpolation and search for valleys (42 atoms, 42 bands, 65 irreducible k-points): 1 s on 4 vCPUs (AMD EPYC).", "Together these used 2.1 vCPU-hours."]}}